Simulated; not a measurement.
{"formula": "Hf2ZrNi", "space_group": "P4/mmm", "property": "orbital make-up of the electronic states", "method": {"name": "r²SCAN, with Löwdin's projections of the states", "program": "our DFT code", "known_error": "In our tests on 61 crystals, our DFT code and VASP agreed within 0.05 eV on a centre and 1 point on a share nine times in ten, but another choice of orbitals often changes a share by 10 to 60% of itself, and typically moves a centre by 0.1 eV, or by 0.3 for an early metal's d and 0.7 for a metal's p."}, "notes": ["Our DFT code projects the states on free atoms' orbitals, made orthogonal by Löwdin's method, and our own script averages over energy, so counts and shares are approximate.", "A shell's centre is the mean energy of the middle 80% of its filled states, over all its element's atoms, and its marks are the means around their 10% and 90% points. Its count includes its share of the bonds, so a formally empty shell has one too.", "Energies are from the Fermi level, and states are counted down to −12 eV, or −17 for Hf 5d and Zr 4d. A shell may have gaps between its marks, so its centre is a mean and needn't be a level. Weight in a distant band can pull a mark far out, and the centre too.", "Densities of states are of both spins, and are converged to about 5%, except beside narrow peaks and in dips. Those at the Fermi level are averaged over about 0.1 eV, so beside a steep edge they take in its tail.", "The rest of the states lies in shells that aren't named, such as most elements' outer s, or in no orbital, as between the atoms. Most metals' empty p shells aren't projected on, so their neighbours' counts and shares take in part of that weight.", "These states are calculated without spin–orbit coupling, which would split Hf 5d."], "structure": {"cell": {"a": 3.188, "c": 7.494}, "sites": [["Hf", "2g", 0, 0, 0.2898], ["Zr", "1c", 0.5, 0.5, 0], ["Ni", "1d", 0.5, 0.5, 0.5]], "relaxed_in": "r²SCAN", "starting_structure": "a calculated one from the Alexandria database"}, "values": {"filled_shells": {"Hf 5d": {"electrons_per_atom": 3.1, "centre_eV": -1.96, "lower_mark_eV": -3.9, "upper_mark_eV": -0.3}, "Zr 4d": {"electrons_per_atom": 3.2, "centre_eV": -1.34, "lower_mark_eV": -3.1, "upper_mark_eV": -0.3}, "Ni 3d": {"electrons_per_atom": 8.8, "centre_eV": -2.28, "lower_mark_eV": -3.3, "upper_mark_eV": -1.0}}, "states_at_the_fermi_level_per_eV_per_atom": 0.88, "mean_states_per_eV_per_atom_in_ranges_from_the_fermi_level": {"−1.5 to 0 eV": 1.13, "−0.3 to 0 eV": 1.04, "0 to 0.3 eV": 0.68, "0 to 1.5 eV": 0.92}, "shares_at_the_fermi_level_percent": {"Hf 5d": 48, "Zr 4d": 20, "Ni 3d": 17, "the rest": 15}, "states_at_the_fermi_level_per_eV_per_atom_of_its_element": {"Hf 5d": 0.84, "Zr 4d": 0.7, "Ni 3d": 0.59}}, "ground_state": {"method": "r²SCAN", "program": "our DFT code", "energy_above_hull_meV_per_atom": 74, "magnetic_order": "none"}, "notes_on_the_results": {"notes": ["Within 1.5 eV of the Fermi level the density of states, per eV and atom and averaged over about 0.1 eV, is highest (1.24) at −0.35 eV. Within 1.5 eV of the Fermi level it is lowest (0.59) at +0.25 eV."]}, "run_times": {"this_property": ["Our DFT code, r²SCAN single point with density of states (4 atoms, 605 k-points, 3,969-point k-mesh for the density of states): 61 s on 4 vCPUs (Intel Xeon)."]}}